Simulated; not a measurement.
{"material": "Pnma Ni₂Si(100) on Cmcm Nb₂B₃(010)", "family": "joints between two conductors", "design": {"substrate": "Nb2B3", "film": "Ni2Si", "fit": 1}, "method": "One abrupt interface between two stoichiometric slabs in vacuum, at 0 K, with the film strained to the substrate. Indices are on the axes of each space group's standard setting. Each crystal was relaxed beforehand in r²SCAN+rVV10 in VASP. The learned potential PET-MAD ranked its faces and endings, and with D3 chose the arrangement, and but for magnetic metals and some other magnets set the film's thinning and inner displacements and each slab's far face, which DFT holds as they are. r²SCAN+rVV10 in our DFT code (PAW, 480 eV, dipole correction) relaxed up to 6 Å on each side of the interface, and the same atoms of each slab alone, for up to three pairs of endings. The values are those of the pair with the highest work of separation less the cost of its two cuts, which is the potential's less what the bare slabs gain in DFT.", "check_against_measurements": {"summary": "The works were compared with published values for 30 pairs. The 6 pairs of solid elements, whose values rest on estimated surface energies, were 0.27 J/m² off (root mean square), but the 24 of a metal on a carbide, nitride or boride, mostly measured as liquid drops and then raised by 28% (the median by which the solid metals' calculated surface energies exceed their liquids' measured surface tensions), were 1.3 J/m² too high on average, and their differences hardly beat predicting none (1.15 against 1.26 J/m²). The work functions of 41 faces, nearly all of elements, were 0.31 eV off, and 0.11 eV too low on average. Works between other compounds, and the distance, are unchecked. About a fifth of the library was added after this comparison: most of its magnets, ordered alloys and semimetals, every crystal of over 24 atoms, and those with Pr, Nd or a noble gas.", "properties": {"work of separation": {"bar": "missed, with an error in a change of 1.18 J/m², against a bar of 0.45 and 1.44 for predicting no change", "least_change_taken_as_resolved": "1.45 J/m²"}, "contact potential": {"bar": "missed, with an error in a change of 0.41 eV, against a bar of 0.30 and 0.82 for predicting no change", "least_change_taken_as_resolved": "0.45 eV"}}}, "warnings": ["Nothing tests how far the two crystals would react in time, or whether this interface could be grown. Other faces, endings or oxygen contents can give very different values."], "substrate": {"formula": "Nb2B3", "space_group": "Cmcm", "lattice_lengths_A": [3.302, 19.476, 3.123], "face": "(010)", "cells_in_the_ending": 1, "outer_planes_before_relaxing": "Nb, B at 0.7 Å, B at 1.7 Å, Nb at 2.6 Å", "on_the_relaxed_bare_face": "each element's outermost atom lies at a depth of 0.0 Å for Nb and 0.7 Å for B", "bare_work_function_eV": 4.19}, "film": {"formula": "Ni2Si", "space_group": "Pnma", "lattice_lengths_A": [4.913, 3.698, 6.996], "face": "(100)", "cells_in_the_ending": 1, "outer_planes_before_relaxing": "Ni, Ni at 0.4 Å, NiSi at 1.1 Å, NiSi at 1.7 Å", "on_the_relaxed_bare_face": "each element's outermost atom lies at a depth of 0.0 Å for Ni and 0.8 Å for Si", "note": "The lattice lengths are the unstrained crystal's, and the bare levels the strained film's.", "bare_work_function_eV": 4.58}, "fit": "2 cells of Ni₂Si(100) on 5 of Nb₂B₃(010), with [001] along [10-2], in 51.6 Å² and 160 atoms; the film is strained by +2.3% and −2.6% in the plane and +0.6% along its normal", "values": {"work_of_separation_J_per_m2": 4.86, "shortest_distance_across_A": 2.16, "contact_potential_eV": 0.4}, "standard_errors": {}, "definitions": {"work_of_separation_J_per_m2": "The energy to part the interface into two relaxed slabs, with the film still strained.", "shortest_distance_across_A": "The shortest distance between an atom of the substrate and one of the film.", "contact_potential_eV": "The film's work function less the substrate's, on the bare faces that join."}, "search": ["the learned potential PET-MAD, with D3's dispersion, relaxed 30 placings of 3 pairs of endings, and has a work of separation of 5.19 J/m² for this one", "Nb₂B₃ ends, before relaxing and in one cell of its face, in Nb, B at 0.7 Å, B at 1.7 Å, Nb at 2.6 Å", "Ni₂Si ends, before relaxing and in one cell of its face, in Ni, Ni at 0.4 Å, NiSi at 1.1 Å, NiSi at 1.7 Å"], "other_endings": ["in the same DFT with Ni₂Si ending in NiSi, NiSi at 0.7 Å, Ni at 1.4 Å, Ni at 1.8 Å, which ranks 0.61 J/m² behind: contact potential +0.53 eV and work of separation 4.25 J/m², with a bare work function of 4.72 eV for Ni₂Si and Ni–B nearest across (its joined cell's furthest atom, of Ni, moved 0.84 Å)", "in the same DFT with Ni₂Si ending in Ni, NiSi at 0.7 Å, NiSi at 1.3 Å, Ni at 2.0 Å, which ranks 0.65 J/m² behind: contact potential +0.66 eV and work of separation 4.11 J/m², with a bare work function of 4.85 eV for Ni₂Si and Ni–B nearest across (its joined cell's furthest atom, of Ni, moved 0.47 Å)"], "bonding": "shortest distance across 2.16 Å (Ni–B, the film's atom first); contacts within 1.17 times their covalent radii and 0.7 Å of both atoms' shortest: Ni–B 5.8 per nm² at 2.16–2.43 Å, Ni–Nb 29.1 per nm² at 2.46–3.00 Å, Si–Nb 9.7 per nm² at 2.74–3.00 Å", "structure": {"cell_A": [[-6.247, 3.302, 0.0], [-3.123, -6.603, 0.0], [0.0, 0.0, 43.2]], "symbols": "Nb B B Nb B B Nb B B Nb Nb B B Nb B B Nb B B Nb Nb B B Nb B B Nb B B Nb Nb B B Nb B B Nb B B Nb Nb B B Nb B B Nb B B Nb Nb B B Nb B B Nb B B Nb Nb B B Nb B B Nb B B Nb Nb B B Nb B B Nb B B Nb Nb B B Nb B B Nb B B Nb Nb B B Nb B B Nb B B Nb Ni Si Si Ni Ni Ni Ni Si Si Ni Ni Ni Ni Si Si Ni Ni Ni Ni Si Si Ni Ni Ni Ni Si Si Ni Ni Ni Ni Si Si Ni Ni Ni Ni Si Si Ni Ni Ni Ni Si Si Ni Ni Ni Ni Si Si Ni Ni Ni Ni Si Si Ni Ni Ni", "substrate_atoms": 100, "positions_from_the_learned_potential_A": [[-5.46, -1.65, 6.51], [-3.9, -0.0, 7.21], [-5.47, -0.0, 8.15], [-3.9, -1.65, 9.06], [-5.47, -0.0, 9.94], [-3.9, -0.0, 10.84], [-5.47, -1.65, 11.72], [-3.9, -0.0, 12.63], [-5.47, -0.0, 13.59], [-3.9, -1.65, 14.32], [-5.47, -0.0, 16.17], [-3.9, -1.65, 16.89], [-5.47, -1.65, 17.86], [-3.9, -0.0, 18.77], [-5.47, -1.66, 19.65], [-3.91, -1.65, 20.54], [-5.46, -3.32, 21.43], [-3.91, -1.66, 22.34], [-5.47, -1.65, 23.18], [-3.92, -3.31, 24.04], [-5.46, 1.65, 6.51], [-7.03, -3.31, 7.21], [-8.59, -3.3, 8.15], [-3.9, 1.65, 9.06], [-8.59, -3.3, 9.94], [-7.03, -3.3, 10.84], [-5.47, 1.65, 11.72], [-7.03, -3.3, 12.63], [-8.59, -3.3, 13.59], [-3.9, 1.65, 14.32], [-8.59, -3.3, 16.17], [-3.9, 1.65, 16.89], [-5.47, 1.65, 17.86], [-7.03, -3.3, 18.77], [-5.46, 1.66, 19.64], [-3.9, 1.65, 20.54], [-5.46, 0.02, 21.41], [-3.9, 1.65, 22.37], [-5.46, 1.68, 23.27], [-3.95, -0.01, 24.04], [-2.34, -1.65, 6.51], [-0.78, -0.0, 7.21], [-2.34, -0.0, 8.15], [-7.03, 1.65, 9.06], [-2.34, -0.0, 9.94], [-0.78, -0.0, 10.84], [-2.34, -1.65, 11.72], [-0.78, -0.0, 12.63], [-2.34, -0.0, 13.59], [-0.78, -1.65, 14.32], [-2.34, -0.0, 16.17], [-7.03, 1.65, 16.89], [-2.34, -1.65, 17.86], [-0.78, -0.0, 18.77], [-2.34, -1.65, 19.65], [-0.78, -1.64, 20.53], [-2.35, -3.3, 21.43], [-0.8, -1.62, 22.32], [-2.37, -1.64, 23.23], [-7.01, 0.03, 23.94], [-5.46, -4.95, 6.51], [-3.9, -3.31, 7.21], [-5.47, -3.3, 8.15], [-3.9, -4.95, 9.06], [-5.47, -3.3, 9.94], [-3.9, -3.3, 10.84], [-5.47, -4.95, 11.72], [-3.9, -3.3, 12.63], [-5.47, -3.3, 13.59], [-3.9, -4.95, 14.32], [-5.47, -3.3, 16.17], [-3.9, -4.95, 16.89], [-5.47, -4.95, 17.86], [-3.9, -3.3, 18.77], [-5.47, -4.96, 19.65], [-3.9, -4.96, 20.55], [-2.35, 0.01, 21.44], [-3.9, -4.96, 22.36], [-5.47, -4.98, 23.31], [-0.81, -0.0, 24.04], [-8.59, -1.65, 6.51], [-7.03, -0.0, 7.21], [-2.34, -3.3, 8.15], [-7.03, -1.65, 9.06], [-2.34, -3.3, 9.94], [-7.03, -0.0, 10.84], [-8.59, -1.65, 11.72], [-7.03, -0.0, 12.63], [-2.34, -3.3, 13.59], [-7.03, -1.65, 14.32], [-2.34, -3.3, 16.17], [-7.03, -1.65, 16.89], [-8.59, -1.65, 17.86], [-7.03, -0.0, 18.77], [-8.59, -1.66, 19.65], [-7.03, -1.66, 20.54], [-8.58, -3.3, 21.44], [-7.02, -1.67, 22.32], [-8.57, -1.67, 23.28], [-6.95, -3.3, 24.07], [-3.49, -3.84, 36.69], [-5.5, -2.77, 36.63], [-3.2, -6.03, 36.24], [-7.41, -3.83, 36.1], [-5.31, -4.96, 35.54], [-7.94, -1.46, 35.11], [-5.81, -2.59, 34.35], [-3.76, -3.69, 34.37], [-7.69, -3.69, 33.83], [-3.47, -5.89, 33.73], [-5.61, -4.74, 33.05], [-7.52, -1.73, 32.61], [-3.45, -3.86, 32.06], [-5.48, -2.77, 31.84], [-3.13, -6.07, 31.45], [-7.36, -3.86, 31.25], [-5.16, -5.02, 30.64], [-8.01, -1.4, 30.21], [-5.82, -2.59, 29.62], [-3.79, -3.66, 29.38], [-7.68, -3.66, 28.98], [-3.47, -5.88, 28.86], [-5.61, -4.71, 28.19], [-7.54, -1.64, 27.8], [-3.44, -3.9, 27.12], [-5.27, -2.86, 26.47], [-3.15, -6.22, 26.62], [-7.26, -3.74, 26.65], [-5.33, -5.06, 25.59], [-8.24, -1.55, 25.37], [-1.93, -0.54, 36.69], [-3.94, 0.54, 36.63], [-1.64, -2.73, 36.24], [-5.85, -0.53, 36.1], [-3.75, -1.66, 35.54], [-6.38, 1.84, 35.11], [-4.25, 0.71, 34.35], [-2.2, -0.39, 34.37], [-6.12, -0.39, 33.83], [-1.91, -2.59, 33.73], [-4.05, -1.44, 33.05], [-5.96, 1.57, 32.61], [-1.89, -0.56, 32.06], [-3.91, 0.53, 31.84], [-1.57, -2.77, 31.45], [-5.8, -0.56, 31.25], [-3.6, -1.74, 30.63], [-6.42, 1.87, 30.2], [-4.23, 0.71, 29.56], [-2.21, -0.39, 29.48], [-6.1, -0.4, 28.97], [-1.91, -2.58, 28.79], [-4.16, -1.46, 28.15], [-5.95, 1.55, 27.79], [-1.91, -0.5, 27.25], [-3.96, 0.54, 26.81], [-1.45, -2.79, 26.53], [-5.77, -0.71, 26.28], [-3.33, -1.69, 25.82], [-5.68, 1.59, 25.38]], "relaxed_positions_A": [[-5.46, -1.65, 6.51], [-3.9, -0.0, 7.21], [-5.47, -0.0, 8.15], [-3.9, -1.65, 9.06], [-5.47, -0.0, 9.94], [-3.9, -0.0, 10.84], [-5.47, -1.65, 11.72], [-3.9, 0.0, 12.63], [-5.47, 0.0, 13.59], [-3.9, -1.65, 14.32], [-5.47, 0.0, 16.17], [-3.9, -1.65, 16.89], [-5.47, -1.65, 17.86], [-3.9, 0.0, 18.77], [-5.47, -1.65, 19.66], [-3.9, -1.65, 20.56], [-5.46, -3.32, 21.46], [-3.91, -1.65, 22.38], [-5.48, -1.64, 23.24], [-3.94, -3.3, 24.08], [-5.46, 1.65, 6.51], [-7.03, -3.31, 7.21], [-8.59, -3.3, 8.15], [-3.9, 1.65, 9.06], [-8.59, -3.3, 9.94], [-7.03, -3.3, 10.84], [-5.47, 1.65, 11.72], [-7.03, -3.3, 12.63], [-8.59, -3.3, 13.59], [-3.9, 1.65, 14.32], [-8.59, -3.3, 16.17], [-3.9, 1.65, 16.89], [-5.47, 1.65, 17.86], [-7.03, -3.3, 18.77], [-5.46, 1.66, 19.65], [-3.91, 1.66, 20.56], [-5.46, 0.01, 21.45], [-3.9, 1.65, 22.4], [-5.45, 1.68, 23.31], [-3.92, -0.01, 24.09], [-2.34, -1.65, 6.51], [-0.78, -0.0, 7.21], [-2.34, -0.0, 8.15], [-7.03, 1.65, 9.06], [-2.34, -0.0, 9.94], [-0.78, -0.0, 10.84], [-2.34, -1.65, 11.72], [-0.78, 0.0, 12.63], [-2.34, 0.0, 13.59], [-0.78, -1.65, 14.32], [-2.34, 0.0, 16.17], [-7.03, 1.65, 16.89], [-2.34, -1.65, 17.86], [-0.78, 0.0, 18.77], [-2.34, -1.65, 19.66], [-0.78, -1.65, 20.55], [-2.35, -3.31, 21.46], [-0.78, -1.63, 22.35], [-2.35, -1.65, 23.26], [-7.02, 0.03, 23.99], [-5.46, -4.95, 6.51], [-3.9, -3.31, 7.21], [-5.47, -3.3, 8.15], [-3.9, -4.95, 9.06], [-5.47, -3.3, 9.94], [-3.9, -3.3, 10.84], [-5.47, -4.95, 11.72], [-3.9, -3.3, 12.63], [-5.47, -3.3, 13.59], [-3.9, -4.95, 14.32], [-5.47, -3.3, 16.17], [-3.9, -4.95, 16.89], [-5.47, -4.95, 17.86], [-3.9, -3.3, 18.77], [-5.47, -4.96, 19.65], [-3.9, -4.96, 20.56], [-2.34, 0.01, 21.46], [-3.91, -4.96, 22.4], [-5.47, -4.97, 23.33], [-0.82, -0.01, 24.07], [-8.59, -1.65, 6.51], [-7.03, -0.0, 7.21], [-2.34, -3.3, 8.15], [-7.03, -1.65, 9.06], [-2.34, -3.3, 9.94], [-7.03, -0.0, 10.84], [-8.59, -1.65, 11.72], [-7.03, 0.0, 12.63], [-2.34, -3.3, 13.59], [-7.03, -1.65, 14.32], [-2.34, -3.3, 16.17], [-7.03, -1.65, 16.89], [-8.59, -1.65, 17.86], [-7.03, 0.0, 18.77], [-8.59, -1.65, 19.66], [-7.03, -1.65, 20.56], [-8.59, -3.3, 21.47], [-7.03, -1.67, 22.37], [-8.59, -1.68, 23.32], [-6.96, -3.31, 24.1], [-3.48, -3.84, 36.86], [-5.49, -2.76, 36.8], [-3.2, -6.03, 36.41], [-7.41, -3.83, 36.27], [-5.3, -4.96, 35.71], [-7.94, -1.46, 35.28], [-5.8, -2.59, 34.52], [-3.76, -3.69, 34.53], [-7.68, -3.69, 34.0], [-3.46, -5.89, 33.9], [-5.61, -4.74, 33.22], [-7.52, -1.73, 32.78], [-3.45, -3.86, 32.23], [-5.47, -2.77, 32.01], [-3.13, -6.07, 31.62], [-7.36, -3.86, 31.42], [-5.12, -5.03, 30.77], [-8.06, -1.37, 30.34], [-5.82, -2.59, 29.8], [-3.82, -3.65, 29.42], [-7.67, -3.66, 29.11], [-3.46, -5.89, 28.94], [-5.67, -4.71, 28.32], [-7.48, -1.66, 27.9], [-3.42, -3.93, 27.21], [-5.26, -2.88, 26.54], [-3.15, -6.23, 26.68], [-7.26, -3.75, 26.71], [-5.25, -5.09, 25.74], [-8.24, -1.53, 25.45], [-1.92, -0.54, 36.86], [-3.93, 0.54, 36.8], [-1.63, -2.73, 36.41], [-5.85, -0.52, 36.27], [-3.74, -1.65, 35.71], [-6.38, 1.84, 35.28], [-4.24, 0.71, 34.52], [-2.2, -0.39, 34.53], [-6.12, -0.38, 34.0], [-1.9, -2.59, 33.9], [-4.05, -1.44, 33.22], [-5.96, 1.57, 32.78], [-1.88, -0.56, 32.23], [-3.91, 0.53, 32.01], [-1.57, -2.77, 31.62], [-5.79, -0.56, 31.42], [-3.56, -1.76, 30.76], [-6.48, 1.9, 30.33], [-4.25, 0.72, 29.78], [-2.26, -0.36, 29.51], [-6.12, -0.39, 29.14], [-1.9, -2.58, 28.87], [-4.19, -1.41, 28.29], [-5.89, 1.52, 27.91], [-1.89, -0.53, 27.33], [-3.93, 0.53, 26.81], [-1.43, -2.79, 26.61], [-5.76, -0.72, 26.35], [-3.36, -1.71, 25.95], [-5.73, 1.6, 25.46]], "largest_force_eV_per_A": 0.029}, "run_times": ["structure search with the learned potential PET-MAD and D3 (160 atoms): 205 s on 16 vCPUs (Intel Xeon).", "r²SCAN+rVV10 relaxation of a slab in our DFT code, 6 runs (60 to 160 atoms): 66 to 692 s each on 16 vCPUs (AMD EPYC, Intel Xeon).", "r²SCAN+rVV10 single point of a slab in our DFT code, 3 runs (160 atoms): 308 to 449 s each on 60 vCPUs (AMD EPYC, Intel Xeon).", "r²SCAN+rVV10 relaxation of a slab in our DFT code (100 atoms): 137 s on 16 vCPUs (Intel Xeon).", "r²SCAN+rVV10 single point of a slab in our DFT code (100 atoms): 735 s on 16 vCPUs (Intel Xeon).", "r²SCAN+rVV10 single point of a slab in our DFT code, 3 runs (60 atoms): 170 to 301 s each on 16 vCPUs (Intel Xeon)."]}